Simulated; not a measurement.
{"material": "amorphous Nd₂O₃ on 4H-SiC", "family": "amorphous insulators on GaN and silicon carbide", "design": {"channel": "4H-SiC", "host": "Nd", "guest": null, "share": 0.5, "nitrogen": 0}, "what": "one periodic stack of partly crystallised Nd₂O₃ and 4H-SiC(0001), with two interfaces", "formula": "Nd34C120H24O63Si120", "method": "Quenched from the melt with the learned potential PET-MAD, and partly relaxed in r²SCAN (our DFT code) with the channel's inner planes held. The barriers use this stack's line-up, HSE06 edges for the channel, and dielectric-dependent PBE0 edges for the vibrating glass. The channel is two mirrored halves, whose backs are capped with hydrogen and face each other across a gap.", "check_against_measurements": {"summary": "Barriers for holes were compared with 18 photoemission values from three groups, mostly of simple oxides on GaN. A change of insulator within one group's values was 0.63 eV off, against 1.03 eV for predicting no change, but among the metal oxides alone it was hardly better than predicting no change. Barriers for electrons failed the same check (1.6 eV off, no better than no change), and oxynitrides, the interface's own dipole and the other properties are unchecked.", "properties": {"barrier for holes": {"bar": "missed, with an error in a change of 0.63 eV, where 0.5 was allowed and predicting no change gives 1.03", "least_change_taken_as_resolved": "0.65 eV"}}, "failed": {"barrier for electrons": "an error in a change of 1.63 eV, against a bar of 0.50 and 1.60 for predicting no change"}}, "known_limit": "Against 12 measured cases on GaN and SiC, ten of this method's conduction edges were within about 0.8 eV, as often high as low. MgO's was about 3 eV too low, and that of an oxide of Al and Ti 1.5 eV too high. So a change in the barrier for electrons between insulators was no better than predicting none. Where our DFT code holds a lanthanide's 4f shell in the core, it uses pslibrary's PAW files with an added f projector. That projector was set by agreement with VASP, so a repeat in VASP isn't wholly independent.", "caveats": ["The learned potential treated Nd as La. DFT has Nd with its 4f shell in the core, so the edges leave out any 4f levels.", "By our own rule, a cell is partly crystallised if its cations' strongest Bragg peak is over half a perfect crystal's. Glassy ones have 0.15 to 0.4 of it, and some lie between.", "The hybrid's gaps of these glasses can miss those of real films by about 2 eV either way. Silica's is 9.9 eV against a measured 8.9 (Afanas'ev and Stesmans, 2000), and MgO's barriers on GaN are 2.3 eV for holes and 0.1 for electrons, against a measured 1.2 and 2.8 (Supardan and colleagues, 2019)."], "caution": "Some of these results are doubtful; see the notes after them.", "quench_ps": 13.8, "partly_crystallised": true, "strongest_bragg_peak_of_the_cations": 0.565, "barriers_ev": {"electrons": -0.418, "holes": 2.234}, "r2scan_gap_at_one_k_point_ev": 0.902, "largest_force_left_ev_angstrom": 0.712, "structure_from_learned_potential": {"lattice_angstrom": [[9.228, 5.328, 0.0], [-9.228, 5.328, 0.0], [0.0, 0.0, 46.355]], "sites_fractional": [["Si", 0.0002, 0.4983, 0.5833], ["Si", 0.1627, 0.8307, 0.5911], ["Si", 0.001, 0.0018, 0.5927], ["Si", 0.1692, 0.3349, 0.5912], ["Si", 0.3244, 0.6607, 0.5909], ["Si", 0.3349, 0.1694, 0.5934], ["Si", 0.4993, 0.5048, 0.5914], ["Si", 0.6702, 0.8347, 0.5915], ["Si", 0.4985, 0.9971, 0.5933], ["Si", 0.6681, 0.333, 0.5938], ["Si", 0.8331, 0.6669, 0.5914], ["Si", 0.8345, 0.1668, 0.5919], ["C", 0.1653, 0.6681, 0.5756], ["C", 0.3326, 0.9997, 0.5791], ["C", 0.1682, 0.1669, 0.5783], ["C", 0.3322, 0.5001, 0.5767], ["C", 0.4979, 0.8304, 0.5789], ["C", 0.5024, 0.3356, 0.5792], ["C", 0.6684, 0.6678, 0.5774], ["C", 0.8351, 0.0017, 0.5778], ["C", 0.6656, 0.1658, 0.579], ["C", 0.8311, 0.4986, 0.5774], ["C", 0.9986, 0.834, 0.5778], ["C", 0.0005, 0.3309, 0.5766], ["Si", 0.167, 0.6675, 0.5356], ["Si", 0.3334, 0.0004, 0.5377], ["Si", 0.1672, 0.1665, 0.5375], ["Si", 0.3335, 0.4999, 0.5367], ["Si", 0.4998, 0.833, 0.5376], ["Si", 0.5002, 0.3333, 0.5378], ["Si", 0.667, 0.6671, 0.537], ["Si", 0.8337, 0.0002, 0.5372], ["Si", 0.6658, 0.1661, 0.5377], ["Si", 0.832, 0.4995, 0.5364], ["Si", 0.9996, 0.834, 0.5372], ["Si", 0.0001, 0.3323, 0.536], ["C", 0.1667, 0.5, 0.5234], ["C", 0.3333, 0.8333, 0.5234], ["C", 0.1667, 1.0, 0.5234], ["C", 0.3333, 0.3333, 0.5234], ["C", 0.5, 0.6667, 0.5234], ["C", 0.5, 0.1667, 0.5234], ["C", 0.6667, 0.5, 0.5234], ["C", 0.8333, 0.8333, 0.5234], ["C", 0.6667, 1.0, 0.5234], ["C", 0.8333, 0.3333, 0.5234], ["C", 0.0, 0.6667, 0.5234], ["C", 0.0, 0.1667, 0.5234], ["Si", 0.1667, 0.5, 0.4826], ["Si", 0.3333, 0.8333, 0.4826], ["Si", 0.1667, 1.0, 0.4826], ["Si", 0.3333, 0.3333, 0.4826], ["Si", 0.5, 0.6667, 0.4826], ["Si", 0.5, 0.1667, 0.4826], ["Si", 0.6667, 0.5, 0.4826], ["Si", 0.8333, 0.8333, 0.4826], ["Si", 0.6667, 1.0, 0.4826], ["Si", 0.8333, 0.3333, 0.4826], ["Si", 0.0, 0.6667, 0.4826], ["Si", 0.0, 0.1667, 0.4826], ["C", 0.1667, 0.6667, 0.4689], ["C", 0.3333, 0.0, 0.4689], ["C", 0.1667, 0.1667, 0.4689], ["C", 0.3333, 0.5, 0.4689], ["C", 0.5, 0.8333, 0.4689], ["C", 0.5, 0.3333, 0.4689], ["C", 0.6667, 0.6667, 0.4689], ["C", 0.8333, 0.0, 0.4689], ["C", 0.6667, 0.1667, 0.4689], ["C", 0.8333, 0.5, 0.4689], ["C", 0.0, 0.8333, 0.4689], ["C", 0.0, 0.3333, 0.4689], ["Si", 0.1667, 0.6667, 0.4282], ["Si", 0.3333, 0.0, 0.4282], ["Si", 0.1667, 0.1667, 0.4282], ["Si", 0.3333, 0.5, 0.4282], ["Si", 0.5, 0.8333, 0.4282], ["Si", 0.5, 0.3333, 0.4282], ["Si", 0.6667, 0.6667, 0.4282], ["Si", 0.8333, 0.0, 0.4282], ["Si", 0.6667, 0.1667, 0.4282], ["Si", 0.8333, 0.5, 0.4282], ["Si", 0.0, 0.8333, 0.4282], ["Si", 0.0, 0.3333, 0.4282], ["C", 1.0, 0.5, 0.4148], ["C", 0.1667, 0.8333, 0.4148], ["C", 0.0, 0.0, 0.4148], ["C", 0.1667, 0.3333, 0.4148], ["C", 0.3333, 0.6667, 0.4148], ["C", 0.3333, 0.1667, 0.4148], ["C", 0.5, 0.5, 0.4148], ["C", 0.6667, 0.8333, 0.4148], ["C", 0.5, 1.0, 0.4148], ["C", 0.6667, 0.3333, 0.4148], ["C", 0.8333, 0.6667, 0.4148], ["C", 0.8333, 0.1667, 0.4148], ["Si", 1.0, 0.5, 0.3739], ["Si", 0.1667, 0.8333, 0.3739], ["Si", 0.0, 0.0, 0.3739], ["Si", 0.1667, 0.3333, 0.3739], ["Si", 0.3333, 0.6667, 0.3739], ["Si", 0.3333, 0.1667, 0.3739], ["Si", 0.5, 0.5, 0.3739], ["Si", 0.6667, 0.8333, 0.3739], ["Si", 0.5, 1.0, 0.3739], ["Si", 0.6667, 0.3333, 0.3739], ["Si", 0.8333, 0.6667, 0.3739], ["Si", 0.8333, 0.1667, 0.3739], ["C", 0.1667, 0.6667, 0.3603], ["C", 0.3333, 0.0, 0.3603], ["C", 0.1667, 0.1667, 0.3603], ["C", 0.3333, 0.5, 0.3603], ["C", 0.5, 0.8333, 0.3603], ["C", 0.5, 0.3333, 0.3603], ["C", 0.6667, 0.6667, 0.3603], ["C", 0.8333, 0.0, 0.3603], ["C", 0.6667, 0.1667, 0.3603], ["C", 0.8333, 0.5, 0.3603], ["C", 0.0, 0.8333, 0.3603], ["C", 0.0, 0.3333, 0.3603], ["H", 0.1667, 0.6667, 0.3372], ["H", 0.3333, 0.0, 0.3372], ["H", 0.1667, 0.1667, 0.3372], ["H", 0.3333, 0.5, 0.3372], ["H", 0.5, 0.8333, 0.3372], ["H", 0.5, 0.3333, 0.3372], ["H", 0.6667, 0.6667, 0.3372], ["H", 0.8333, 0.0, 0.3372], ["H", 0.6667, 0.1667, 0.3372], ["H", 0.8333, 0.5, 0.3372], ["H", 0.0, 0.8333, 0.3372], ["H", 0.0, 0.3333, 0.3372], ["Si", 0.0014, 0.4972, 0.0012], ["Si", 0.1623, 0.8302, 0.9996], ["Si", 0.0033, 0.0023, 0.9986], ["Si", 0.1753, 0.3441, 0.9998], ["Si", 0.3309, 0.6738, 0.0013], ["Si", 0.338, 0.1745, 0.9978], ["Si", 0.5028, 0.5039, 0.0008], ["Si", 0.666, 0.8367, 0.9987], ["Si", 0.4984, 0.0002, 0.9992], ["Si", 0.6722, 0.3329, 0.9987], ["Si", 0.8336, 0.6641, 0.9983], ["Si", 0.8456, 0.1706, 0.0005], ["C", 0.1637, 0.6676, 0.0147], ["C", 0.3318, 0.0023, 0.0119], ["C", 0.1702, 0.1713, 0.012], ["C", 0.3385, 0.5077, 0.014], ["C", 0.5016, 0.8372, 0.0135], ["C", 0.5049, 0.3359, 0.0126], ["C", 0.67, 0.6706, 0.0125], ["C", 0.8357, 0.9996, 0.0129], ["C", 0.6708, 0.1663, 0.0122], ["C", 0.8339, 0.4997, 0.0131], ["C", 0.9981, 0.8332, 0.0126], ["C", 0.0063, 0.3354, 0.0147], ["Si", 0.166, 0.667, 0.0548], ["Si", 0.3328, 0.0005, 0.0536], ["Si", 0.1673, 0.1673, 0.0536], ["Si", 0.334, 0.5012, 0.0545], ["Si", 0.5007, 0.8343, 0.0543], ["Si", 0.5008, 0.3334, 0.0539], ["Si", 0.6676, 0.6677, 0.0539], ["Si", 0.8337, 0.9995, 0.054], ["Si", 0.6674, 0.1666, 0.0538], ["Si", 0.833, 0.5, 0.0541], ["Si", 0.9993, 0.8331, 0.0538], ["Si", 0.0012, 0.3335, 0.0548], ["C", 0.1667, 0.5, 0.0678], ["C", 0.3333, 0.8333, 0.0678], ["C", 0.1667, 1.0, 0.0678], ["C", 0.3333, 0.3333, 0.0678], ["C", 0.5, 0.6667, 0.0678], ["C", 0.5, 0.1667, 0.0678], ["C", 0.6667, 0.5, 0.0678], ["C", 0.8333, 0.8333, 0.0678], ["C", 0.6667, 1.0, 0.0678], ["C", 0.8333, 0.3333, 0.0678], ["C", 0.0, 0.6667, 0.0678], ["C", 0.0, 0.1667, 0.0678], ["Si", 0.1667, 0.5, 0.1086], ["Si", 0.3333, 0.8333, 0.1086], ["Si", 0.1667, 1.0, 0.1086], ["Si", 0.3333, 0.3333, 0.1086], ["Si", 0.5, 0.6667, 0.1086], ["Si", 0.5, 0.1667, 0.1086], ["Si", 0.6667, 0.5, 0.1086], ["Si", 0.8333, 0.8333, 0.1086], ["Si", 0.6667, 1.0, 0.1086], ["Si", 0.8333, 0.3333, 0.1086], ["Si", 0.0, 0.6667, 0.1086], ["Si", 0.0, 0.1667, 0.1086], ["C", 0.1667, 0.6667, 0.1222], ["C", 0.3333, 0.0, 0.1222], ["C", 0.1667, 0.1667, 0.1222], ["C", 0.3333, 0.5, 0.1222], ["C", 0.5, 0.8333, 0.1222], ["C", 0.5, 0.3333, 0.1222], ["C", 0.6667, 0.6667, 0.1222], ["C", 0.8333, 0.0, 0.1222], ["C", 0.6667, 0.1667, 0.1222], ["C", 0.8333, 0.5, 0.1222], ["C", 0.0, 0.8333, 0.1222], ["C", 0.0, 0.3333, 0.1222], ["Si", 0.1667, 0.6667, 0.163], ["Si", 0.3333, 0.0, 0.163], ["Si", 0.1667, 0.1667, 0.163], ["Si", 0.3333, 0.5, 0.163], ["Si", 0.5, 0.8333, 0.163], ["Si", 0.5, 0.3333, 0.163], ["Si", 0.6667, 0.6667, 0.163], ["Si", 0.8333, 0.0, 0.163], ["Si", 0.6667, 0.1667, 0.163], ["Si", 0.8333, 0.5, 0.163], ["Si", 0.0, 0.8333, 0.163], ["Si", 0.0, 0.3333, 0.163], ["C", 1.0, 0.5, 0.1764], ["C", 0.1667, 0.8333, 0.1764], ["C", 0.0, 0.0, 0.1764], ["C", 0.1667, 0.3333, 0.1764], ["C", 0.3333, 0.6667, 0.1764], ["C", 0.3333, 0.1667, 0.1764], ["C", 0.5, 0.5, 0.1764], ["C", 0.6667, 0.8333, 0.1764], ["C", 0.5, 1.0, 0.1764], ["C", 0.6667, 0.3333, 0.1764], ["C", 0.8333, 0.6667, 0.1764], ["C", 0.8333, 0.1667, 0.1764], ["Si", 1.0, 0.5, 0.2173], ["Si", 0.1667, 0.8333, 0.2173], ["Si", 0.0, 0.0, 0.2173], ["Si", 0.1667, 0.3333, 0.2173], ["Si", 0.3333, 0.6667, 0.2173], ["Si", 0.3333, 0.1667, 0.2173], ["Si", 0.5, 0.5, 0.2173], ["Si", 0.6667, 0.8333, 0.2173], ["Si", 0.5, 1.0, 0.2173], ["Si", 0.6667, 0.3333, 0.2173], ["Si", 0.8333, 0.6667, 0.2173], ["Si", 0.8333, 0.1667, 0.2173], ["C", 0.1667, 0.6667, 0.2309], ["C", 0.3333, 0.0, 0.2309], ["C", 0.1667, 0.1667, 0.2309], ["C", 0.3333, 0.5, 0.2309], ["C", 0.5, 0.8333, 0.2309], ["C", 0.5, 0.3333, 0.2309], ["C", 0.6667, 0.6667, 0.2309], ["C", 0.8333, 0.0, 0.2309], ["C", 0.6667, 0.1667, 0.2309], ["C", 0.8333, 0.5, 0.2309], ["C", 0.0, 0.8333, 0.2309], ["C", 0.0, 0.3333, 0.2309], ["H", 0.1667, 0.6667, 0.254], ["H", 0.3333, 0.0, 0.254], ["H", 0.1667, 0.1667, 0.254], ["H", 0.3333, 0.5, 0.254], ["H", 0.5, 0.8333, 0.254], ["H", 0.5, 0.3333, 0.254], ["H", 0.6667, 0.6667, 0.254], ["H", 0.8333, 0.0, 0.254], ["H", 0.6667, 0.1667, 0.254], ["H", 0.8333, 0.5, 0.254], ["H", 0.0, 0.8333, 0.254], ["H", 0.0, 0.3333, 0.254], ["Nd", 0.5688, 0.3992, 0.9307], ["Nd", 0.8438, 0.8168, 0.663], ["O", 0.6649, 0.6542, 0.8059], ["O", 0.7884, 0.0097, 0.6832], ["O", 0.1567, 0.6089, 0.7356], ["O", 0.4814, 0.1717, 0.6877], ["O", 0.4947, 0.5219, 0.6258], ["Nd", 0.3616, 0.5726, 0.7296], ["O", 0.0059, 0.0031, 0.9628], ["O", 0.3998, 0.3951, 0.7504], ["O", 0.0985, 0.8169, 0.8055], ["O", 0.49, 0.9991, 0.9636], ["O", 0.8021, 0.0109, 0.7971], ["O", 0.3845, 0.8499, 0.6872], ["O", 0.5582, 0.2778, 0.7938], ["O", 0.688, 0.3432, 0.6291], ["O", 0.6143, 0.8449, 0.8516], ["O", 0.2865, 0.3559, 0.6896], ["Nd", 0.9377, 0.3814, 0.73], ["Nd", 0.3218, 0.0463, 0.7958], ["O", 0.2739, 0.4033, 0.8996], ["Nd", 0.8578, 0.058, 0.8554], ["Nd", 0.7769, 0.3831, 0.868], ["O", 0.3032, 0.7229, 0.836], ["O", 0.0933, 0.012, 0.6885], ["Nd", 0.9848, 0.5559, 0.6476], ["O", 0.3185, 0.6895, 0.9667], ["Nd", 0.311, 0.2345, 0.8682], ["O", 0.5473, 0.7986, 0.7446], ["O", 0.2663, 0.9739, 0.7429], ["O", 0.6085, 0.6439, 0.9104], ["O", 0.9853, 0.5368, 0.8409], ["O", 0.9608, 0.3911, 0.8973], ["Nd", 0.1665, 0.5011, 0.866], ["Nd", 0.0791, 0.7942, 0.8585], ["O", 0.4983, 0.9926, 0.6287], ["O", 0.5943, 0.6396, 0.6831], ["O", 0.1964, 0.3697, 0.9647], ["Nd", 0.3972, 0.5998, 0.9351], ["Nd", 0.4598, 0.9358, 0.8644], ["O", 0.3498, 0.1911, 0.9619], ["O", 0.3414, 0.1749, 0.6287], ["Nd", 0.2318, 0.1741, 0.7263], ["O", 0.1494, 0.8078, 0.6258], ["Nd", 0.6355, 0.4883, 0.7703], ["Nd", 0.2962, 0.9952, 0.9324], ["Nd", 0.8222, 0.8271, 0.9313], ["O", 0.0404, 0.2258, 0.735], ["Nd", 0.8085, 0.989, 0.7324], ["Nd", 0.495, 0.3946, 0.6648], ["Nd", 0.4721, 0.9743, 0.7301], ["O", 0.5614, 0.4046, 0.8715], ["Nd", 0.0426, 0.761, 0.7282], ["O", 0.4857, 0.9678, 0.7859], ["Nd", 0.6852, 0.1563, 0.6626], ["O", 0.9684, 0.3594, 0.7839], ["O", 0.5232, 0.1492, 0.9053], ["O", 0.8684, 0.6349, 0.8911], ["O", 0.6809, 0.8368, 0.6265], ["O", 0.9043, 0.8648, 0.8482], ["Nd", 0.0723, 0.2099, 0.9303], ["O", 0.3113, 0.0259, 0.8475], ["Nd", 0.6704, 0.657, 0.8615], ["O", 0.9753, 0.6952, 0.6816], ["O", 0.7178, 0.1562, 0.7404], ["O", 0.1633, 0.3386, 0.6256], ["Nd", 0.478, 0.7398, 0.656], ["O", 0.5031, 0.5059, 0.9651], ["O", 0.7023, 0.1537, 0.8469], ["O", 0.874, 0.5454, 0.7561], ["O", 0.2892, 0.6448, 0.625], ["O", 0.9196, 0.3574, 0.6784], ["O", 0.8379, 0.6558, 0.6264], ["O", 0.8729, 0.1775, 0.9654], ["O", 0.3035, 0.5629, 0.7824], ["O", 0.6778, 0.3254, 0.9627], ["Nd", 0.277, 0.9786, 0.6616], ["Nd", 0.6896, 0.1142, 0.9354], ["O", 0.1409, 0.0937, 0.7807], ["O", 0.1602, 0.0685, 0.9015], ["O", 0.2319, 0.7662, 0.8969], ["Nd", 0.1484, 0.3045, 0.7895], ["Nd", 0.0495, 0.2046, 0.6634], ["Nd", 0.1062, 0.6097, 0.7929], ["O", 0.8779, 0.8245, 0.7451], ["O", 0.1469, 0.8174, 0.9641], ["O", 0.9984, 0.4814, 0.9666], ["O", 0.8298, 0.035, 0.9056], ["Nd", 0.0157, 0.6138, 0.9312], ["O", 0.6596, 0.8394, 0.9628], ["O", 0.0007, 0.0014, 0.6278], ["O", 0.1339, 0.2835, 0.8418], ["Nd", 0.5148, 0.7721, 0.7997], ["Nd", 0.7201, 0.1839, 0.7937], ["Nd", 0.9125, 0.8677, 0.7949], ["O", 0.8483, 0.1798, 0.6266], ["O", 0.8305, 0.6531, 0.9622]]}, "structure_after_r2scan": {"lattice_angstrom": [[9.228, 5.328, 0.0], [-9.228, 5.328, 0.0], [0.0, 0.0, 46.355]], "sites_fractional": [["Si", 0.0019, 0.4985, 0.581], ["Si", 0.1616, 0.8303, 0.5921], ["Si", 0.0012, 0.0034, 0.5922], ["Si", 0.1726, 0.3349, 0.5927], ["Si", 0.3283, 0.6613, 0.592], ["Si", 0.3338, 0.1677, 0.5931], ["Si", 0.5018, 0.5057, 0.592], ["Si", 0.6716, 0.8347, 0.5916], ["Si", 0.4982, 0.9973, 0.5934], ["Si", 0.6697, 0.3337, 0.5938], ["Si", 0.8333, 0.6694, 0.5911], ["Si", 0.8323, 0.166, 0.5927], ["C", 0.167, 0.6679, 0.5767], ["C", 0.3318, 0.9983, 0.5793], ["C", 0.1685, 0.1677, 0.5782], ["C", 0.3333, 0.4999, 0.5775], ["C", 0.4993, 0.8313, 0.5793], ["C", 0.5031, 0.3356, 0.5796], ["C", 0.6686, 0.6679, 0.5773], ["C", 0.835, 0.0028, 0.5779], ["C", 0.6653, 0.1659, 0.5791], ["C", 0.8338, 0.5004, 0.5779], ["C", 0.9995, 0.8353, 0.5779], ["C", 0.0018, 0.3311, 0.578], ["Si", 0.1678, 0.668, 0.5357], ["Si", 0.3329, 0.0, 0.5379], ["Si", 0.1676, 0.1669, 0.5376], ["Si", 0.3339, 0.4998, 0.5372], ["Si", 0.5003, 0.8328, 0.5379], ["Si", 0.5003, 0.3331, 0.5381], ["Si", 0.667, 0.6674, 0.537], ["Si", 0.8332, 0.0002, 0.5374], ["Si", 0.6655, 0.1657, 0.5379], ["Si", 0.8322, 0.4998, 0.536], ["Si", 0.9999, 0.8347, 0.5373], ["Si", 0.0004, 0.3316, 0.5362], ["C", 0.1667, 0.5, 0.5234], ["C", 0.3333, 0.8333, 0.5234], ["C", 0.1667, 1.0, 0.5234], ["C", 0.3333, 0.3333, 0.5234], ["C", 0.5, 0.6667, 0.5234], ["C", 0.5, 0.1667, 0.5234], ["C", 0.6667, 0.5, 0.5234], ["C", 0.8333, 0.8333, 0.5234], ["C", 0.6667, 1.0, 0.5234], ["C", 0.8333, 0.3333, 0.5234], ["C", 0.0, 0.6667, 0.5234], ["C", 0.0, 0.1667, 0.5234], ["Si", 0.1667, 0.5, 0.4826], ["Si", 0.3333, 0.8333, 0.4826], ["Si", 0.1667, 1.0, 0.4826], ["Si", 0.3333, 0.3333, 0.4826], ["Si", 0.5, 0.6667, 0.4826], ["Si", 0.5, 0.1667, 0.4826], ["Si", 0.6667, 0.5, 0.4826], ["Si", 0.8333, 0.8333, 0.4826], ["Si", 0.6667, 1.0, 0.4826], ["Si", 0.8333, 0.3333, 0.4826], ["Si", 0.0, 0.6667, 0.4826], ["Si", 0.0, 0.1667, 0.4826], ["C", 0.1667, 0.6667, 0.4689], ["C", 0.3333, 0.0, 0.4689], ["C", 0.1667, 0.1667, 0.4689], ["C", 0.3333, 0.5, 0.4689], ["C", 0.5, 0.8333, 0.4689], ["C", 0.5, 0.3333, 0.4689], ["C", 0.6667, 0.6667, 0.4689], ["C", 0.8333, 0.0, 0.4689], ["C", 0.6667, 0.1667, 0.4689], ["C", 0.8333, 0.5, 0.4689], ["C", 0.0, 0.8333, 0.4689], ["C", 0.0, 0.3333, 0.4689], ["Si", 0.1667, 0.6667, 0.4282], ["Si", 0.3333, 0.0, 0.4282], ["Si", 0.1667, 0.1667, 0.4282], ["Si", 0.3333, 0.5, 0.4282], ["Si", 0.5, 0.8333, 0.4282], ["Si", 0.5, 0.3333, 0.4282], ["Si", 0.6667, 0.6667, 0.4282], ["Si", 0.8333, 0.0, 0.4282], ["Si", 0.6667, 0.1667, 0.4282], ["Si", 0.8333, 0.5, 0.4282], ["Si", 0.0, 0.8333, 0.4282], ["Si", 0.0, 0.3333, 0.4282], ["C", 1.0, 0.5, 0.4148], ["C", 0.1667, 0.8333, 0.4148], ["C", 0.0, 0.0, 0.4148], ["C", 0.1667, 0.3333, 0.4148], ["C", 0.3333, 0.6667, 0.4148], ["C", 0.3333, 0.1667, 0.4148], ["C", 0.5, 0.5, 0.4148], ["C", 0.6667, 0.8333, 0.4148], ["C", 0.5, 1.0, 0.4148], ["C", 0.6667, 0.3333, 0.4148], ["C", 0.8333, 0.6667, 0.4148], ["C", 0.8333, 0.1667, 0.4148], ["Si", 1.0, 0.5, 0.3739], ["Si", 0.1667, 0.8333, 0.3739], ["Si", 0.0, 0.0, 0.3739], ["Si", 0.1667, 0.3333, 0.3739], ["Si", 0.3333, 0.6667, 0.3739], ["Si", 0.3333, 0.1667, 0.3739], ["Si", 0.5, 0.5, 0.3739], ["Si", 0.6667, 0.8333, 0.3739], ["Si", 0.5, 1.0, 0.3739], ["Si", 0.6667, 0.3333, 0.3739], ["Si", 0.8333, 0.6667, 0.3739], ["Si", 0.8333, 0.1667, 0.3739], ["C", 0.1667, 0.6667, 0.3603], ["C", 0.3333, 0.0, 0.3603], ["C", 0.1667, 0.1667, 0.3603], ["C", 0.3333, 0.5, 0.3603], ["C", 0.5, 0.8333, 0.3603], ["C", 0.5, 0.3333, 0.3603], ["C", 0.6667, 0.6667, 0.3603], ["C", 0.8333, 0.0, 0.3603], ["C", 0.6667, 0.1667, 0.3603], ["C", 0.8333, 0.5, 0.3603], ["C", 0.0, 0.8333, 0.3603], ["C", 0.0, 0.3333, 0.3603], ["H", 0.1667, 0.6667, 0.3372], ["H", 0.3333, 0.0, 0.3372], ["H", 0.1667, 0.1667, 0.3372], ["H", 0.3333, 0.5, 0.3372], ["H", 0.5, 0.8333, 0.3372], ["H", 0.5, 0.3333, 0.3372], ["H", 0.6667, 0.6667, 0.3372], ["H", 0.8333, 0.0, 0.3372], ["H", 0.6667, 0.1667, 0.3372], ["H", 0.8333, 0.5, 0.3372], ["H", 0.0, 0.8333, 0.3372], ["H", 0.0, 0.3333, 0.3372], ["Si", 0.003, 0.4963, 0.0004], ["Si", 0.1598, 0.8257, 0.9999], ["Si", 0.9993, 0.9972, 0.9985], ["Si", 0.1736, 0.3393, 0.9999], ["Si", 0.3319, 0.6723, 0.0004], ["Si", 0.3335, 0.1651, 0.9994], ["Si", 0.5026, 0.5006, 0.9994], ["Si", 0.6653, 0.8379, 0.9993], ["Si", 0.4962, 0.9973, 0.9998], ["Si", 0.6705, 0.3304, 0.9978], ["Si", 0.8337, 0.6639, 0.9987], ["Si", 0.8448, 0.17, 0.0003], ["C", 0.1649, 0.6652, 0.0145], ["C", 0.3298, 0.9971, 0.0129], ["C", 0.1673, 0.1665, 0.0122], ["C", 0.3385, 0.505, 0.0132], ["C", 0.5003, 0.8352, 0.0139], ["C", 0.5029, 0.3326, 0.0121], ["C", 0.668, 0.6687, 0.0119], ["C", 0.8352, 0.9992, 0.0133], ["C", 0.6697, 0.1649, 0.0119], ["C", 0.8333, 0.4975, 0.0125], ["C", 0.9976, 0.8315, 0.0131], ["C", 0.0059, 0.3341, 0.0146], ["Si", 0.1661, 0.6664, 0.0546], ["Si", 0.3322, 0.9991, 0.054], ["Si", 0.1663, 0.1662, 0.0537], ["Si", 0.3343, 0.501, 0.0541], ["Si", 0.5002, 0.8338, 0.0543], ["Si", 0.5008, 0.3333, 0.0537], ["Si", 0.667, 0.6672, 0.0536], ["Si", 0.8336, 0.9996, 0.054], ["Si", 0.6673, 0.1664, 0.0536], ["Si", 0.833, 0.4994, 0.0537], ["Si", 0.9992, 0.8329, 0.0539], ["Si", 0.0012, 0.3334, 0.0546], ["C", 0.1667, 0.5, 0.0678], ["C", 0.3333, 0.8333, 0.0678], ["C", 0.1667, 1.0, 0.0678], ["C", 0.3333, 0.3333, 0.0678], ["C", 0.5, 0.6667, 0.0678], ["C", 0.5, 0.1667, 0.0678], ["C", 0.6667, 0.5, 0.0678], ["C", 0.8333, 0.8333, 0.0678], ["C", 0.6667, 1.0, 0.0678], ["C", 0.8333, 0.3333, 0.0678], ["C", 0.0, 0.6667, 0.0678], ["C", 0.0, 0.1667, 0.0678], ["Si", 0.1667, 0.5, 0.1086], ["Si", 0.3333, 0.8333, 0.1086], ["Si", 0.1667, 1.0, 0.1086], ["Si", 0.3333, 0.3333, 0.1086], ["Si", 0.5, 0.6667, 0.1086], ["Si", 0.5, 0.1667, 0.1086], ["Si", 0.6667, 0.5, 0.1086], ["Si", 0.8333, 0.8333, 0.1086], ["Si", 0.6667, 1.0, 0.1086], ["Si", 0.8333, 0.3333, 0.1086], ["Si", 0.0, 0.6667, 0.1086], ["Si", 0.0, 0.1667, 0.1086], ["C", 0.1667, 0.6667, 0.1222], ["C", 0.3333, 0.0, 0.1222], ["C", 0.1667, 0.1667, 0.1222], ["C", 0.3333, 0.5, 0.1222], ["C", 0.5, 0.8333, 0.1222], ["C", 0.5, 0.3333, 0.1222], ["C", 0.6667, 0.6667, 0.1222], ["C", 0.8333, 0.0, 0.1222], ["C", 0.6667, 0.1667, 0.1222], ["C", 0.8333, 0.5, 0.1222], ["C", 0.0, 0.8333, 0.1222], ["C", 0.0, 0.3333, 0.1222], ["Si", 0.1667, 0.6667, 0.163], ["Si", 0.3333, 0.0, 0.163], ["Si", 0.1667, 0.1667, 0.163], ["Si", 0.3333, 0.5, 0.163], ["Si", 0.5, 0.8333, 0.163], ["Si", 0.5, 0.3333, 0.163], ["Si", 0.6667, 0.6667, 0.163], ["Si", 0.8333, 0.0, 0.163], ["Si", 0.6667, 0.1667, 0.163], ["Si", 0.8333, 0.5, 0.163], ["Si", 0.0, 0.8333, 0.163], ["Si", 0.0, 0.3333, 0.163], ["C", 1.0, 0.5, 0.1764], ["C", 0.1667, 0.8333, 0.1764], ["C", 0.0, 0.0, 0.1764], ["C", 0.1667, 0.3333, 0.1764], ["C", 0.3333, 0.6667, 0.1764], ["C", 0.3333, 0.1667, 0.1764], ["C", 0.5, 0.5, 0.1764], ["C", 0.6667, 0.8333, 0.1764], ["C", 0.5, 1.0, 0.1764], ["C", 0.6667, 0.3333, 0.1764], ["C", 0.8333, 0.6667, 0.1764], ["C", 0.8333, 0.1667, 0.1764], ["Si", 1.0, 0.5, 0.2173], ["Si", 0.1667, 0.8333, 0.2173], ["Si", 0.0, 0.0, 0.2173], ["Si", 0.1667, 0.3333, 0.2173], ["Si", 0.3333, 0.6667, 0.2173], ["Si", 0.3333, 0.1667, 0.2173], ["Si", 0.5, 0.5, 0.2173], ["Si", 0.6667, 0.8333, 0.2173], ["Si", 0.5, 1.0, 0.2173], ["Si", 0.6667, 0.3333, 0.2173], ["Si", 0.8333, 0.6667, 0.2173], ["Si", 0.8333, 0.1667, 0.2173], ["C", 0.1667, 0.6667, 0.2309], ["C", 0.3333, 0.0, 0.2309], ["C", 0.1667, 0.1667, 0.2309], ["C", 0.3333, 0.5, 0.2309], ["C", 0.5, 0.8333, 0.2309], ["C", 0.5, 0.3333, 0.2309], ["C", 0.6667, 0.6667, 0.2309], ["C", 0.8333, 0.0, 0.2309], ["C", 0.6667, 0.1667, 0.2309], ["C", 0.8333, 0.5, 0.2309], ["C", 0.0, 0.8333, 0.2309], ["C", 0.0, 0.3333, 0.2309], ["H", 0.1667, 0.6667, 0.254], ["H", 0.3333, 0.0, 0.254], ["H", 0.1667, 0.1667, 0.254], ["H", 0.3333, 0.5, 0.254], ["H", 0.5, 0.8333, 0.254], ["H", 0.5, 0.3333, 0.254], ["H", 0.6667, 0.6667, 0.254], ["H", 0.8333, 0.0, 0.254], ["H", 0.6667, 0.1667, 0.254], ["H", 0.8333, 0.5, 0.254], ["H", 0.0, 0.8333, 0.254], ["H", 0.0, 0.3333, 0.254], ["Nd", 0.506, 0.3267, 0.9329], ["Nd", 0.8643, 0.8341, 0.6601], ["O", 0.6405, 0.6396, 0.8041], ["O", 0.7739, 0.9892, 0.6818], ["O", 0.1266, 0.5901, 0.7397], ["O", 0.4738, 0.1939, 0.6818], ["O", 0.5027, 0.5259, 0.6264], ["Nd", 0.3444, 0.5442, 0.7252], ["O", 0.9939, 0.9911, 0.9626], ["O", 0.3821, 0.379, 0.7475], ["O", 0.0654, 0.795, 0.8034], ["O", 0.4842, 0.9954, 0.9642], ["O", 0.8323, 0.0418, 0.8024], ["O", 0.4075, 0.8804, 0.6871], ["O", 0.5262, 0.2488, 0.7945], ["O", 0.7013, 0.3501, 0.6289], ["O", 0.5846, 0.8283, 0.848], ["O", 0.2297, 0.3384, 0.6931], ["Nd", 0.9056, 0.3628, 0.7318], ["Nd", 0.2896, 0.0234, 0.7961], ["O", 0.2331, 0.3964, 0.8992], ["Nd", 0.8285, 0.0381, 0.8547], ["Nd", 0.7383, 0.3595, 0.8685], ["O", 0.2505, 0.7001, 0.84], ["O", 0.0879, 0.0173, 0.6857], ["Nd", 0.9536, 0.5489, 0.6476], ["O", 0.3281, 0.6904, 0.9657], ["Nd", 0.2841, 0.2307, 0.8675], ["O", 0.5158, 0.7725, 0.7485], ["O", 0.2401, 0.9568, 0.7432], ["O", 0.5781, 0.6837, 0.9063], ["O", 0.9383, 0.5185, 0.8414], ["O", 0.9173, 0.391, 0.8986], ["Nd", 0.1177, 0.4755, 0.8673], ["Nd", 0.0501, 0.7694, 0.8571], ["O", 0.4959, 0.9944, 0.6291], ["O", 0.5217, 0.6111, 0.688], ["O", 0.1955, 0.3567, 0.9647], ["Nd", 0.3731, 0.5683, 0.9352], ["Nd", 0.4396, 0.9324, 0.8604], ["O", 0.3389, 0.1648, 0.9636], ["O", 0.3342, 0.1688, 0.6283], ["Nd", 0.1835, 0.1482, 0.7293], ["O", 0.1442, 0.8046, 0.6269], ["Nd", 0.5999, 0.4573, 0.7707], ["Nd", 0.2936, 0.9615, 0.9324], ["Nd", 0.7923, 0.8049, 0.932], ["O", 0.9925, 0.194, 0.739], ["Nd", 0.7727, 0.9671, 0.73], ["Nd", 0.4251, 0.3742, 0.6639], ["Nd", 0.4391, 0.9373, 0.7344], ["O", 0.5309, 0.3883, 0.877], ["Nd", 0.0133, 0.7375, 0.7295], ["O", 0.4528, 0.9342, 0.7926], ["Nd", 0.6637, 0.1635, 0.6624], ["O", 0.9153, 0.3477, 0.7843], ["O", 0.5172, 0.096, 0.9036], ["O", 0.8405, 0.6482, 0.8928], ["O", 0.6862, 0.8374, 0.6266], ["O", 0.8832, 0.8531, 0.8475], ["Nd", 0.0634, 0.1894, 0.9322], ["O", 0.2766, 0.0158, 0.8473], ["Nd", 0.6532, 0.6515, 0.8633], ["O", 0.9649, 0.6947, 0.6819], ["O", 0.6775, 0.1249, 0.7413], ["O", 0.1726, 0.3341, 0.6276], ["Nd", 0.491, 0.7609, 0.656], ["O", 0.5057, 0.498, 0.963], ["O", 0.6763, 0.1416, 0.8461], ["O", 0.8221, 0.5214, 0.7494], ["O", 0.3006, 0.6517, 0.6264], ["O", 0.8979, 0.3489, 0.68], ["O", 0.8361, 0.66, 0.6262], ["O", 0.8718, 0.1786, 0.9652], ["O", 0.2525, 0.5157, 0.7921], ["O", 0.6703, 0.3191, 0.9614], ["Nd", 0.2763, 0.9815, 0.6616], ["Nd", 0.683, 0.0826, 0.9363], ["O", 0.1252, 0.0868, 0.7825], ["O", 0.2285, 0.1229, 0.9091], ["O", 0.1799, 0.7582, 0.8992], ["Nd", 0.0746, 0.2617, 0.7925], ["Nd", 0.0204, 0.1998, 0.6628], ["Nd", 0.0777, 0.5864, 0.7951], ["O", 0.8859, 0.8472, 0.7448], ["O", 0.1392, 0.8077, 0.9646], ["O", 0.0072, 0.4846, 0.966], ["O", 0.8391, 0.0275, 0.9068], ["Nd", 0.9791, 0.6021, 0.9317], ["O", 0.6609, 0.8522, 0.9636], ["O", 0.0005, 0.0063, 0.6275], ["O", 0.0819, 0.2575, 0.845], ["Nd", 0.4676, 0.7245, 0.8008], ["Nd", 0.6835, 0.1537, 0.7941], ["Nd", 0.8883, 0.8571, 0.795], ["O", 0.842, 0.1796, 0.6275], ["O", 0.8327, 0.6584, 0.9629]]}, "definitions": "The barrier for holes is the channel's valence edge less the insulator's, and that for electrons is the insulator's conduction edge less the channel's. By our own rule, the glass's valence edge passes over one filled level for every 20 anions, which in oxides usually puts it 0.2 to 0.7 eV under the highest, and with nitrogen can put it further. Its conduction edge passes over up to as many empty levels that are spread over fewer than ten atoms.", "notes_on_the_results": {"caveats": ["Half or more of this design's stacks partly crystallised, so its mean barriers aren't those of a wholly amorphous insulator."]}, "run_times": ["r²SCAN and HSE06 on the channel's crystal in our DFT code (8 atoms): 8 s on 16 vCPUs (Intel Xeon).", "melt, quench and vibrations of the glass with PET-MAD, 6 runs (95 atoms): 1,860 to 2,078 s each on 4 vCPUs (AMD EPYC).", "r²SCAN relaxation of the glass in our DFT code, 6 runs (95 atoms): 143 to 691 s each on 16 vCPUs (AMD EPYC, Intel Xeon).", "levels of the glass in our DFT code, once with HSE06 and twice with dielectric-dependent PBE0, 6 runs (95 atoms): 255 to 420 s each on 16 vCPUs (AMD EPYC, Intel Xeon).", "melt and quench of the insulator on the channel with PET-MAD, 10 runs (265 atoms): 585 to 1,486 s each on 16 vCPUs (AMD EPYC).", "r²SCAN relaxation of the stack in our DFT code, 10 runs (361 atoms): 249 to 399 s each on 16 vCPUs (AMD EPYC, Intel Xeon)."]}